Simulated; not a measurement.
{"formula": "ZnSnSb2", "space_group": "I-42d", "property": "point defect", "of": {"defect": "Sb on Zn's site"}, "method": {"name": "DD-RSH-CAM supercell at one k-point, with the atoms held where r²SCAN+rVV10 left them after a search in PBEsol, and corrected for its size", "program": "Our DFT code for the hybrid's energies, with VASP 6.6.1 for the search and the defect's orbitals, our DFT code for the band gap and the permittivities, and pydefect 0.10.1 for the correction", "known_error": "This sort of defect wasn't checked systematically, but donors' levels deeper than 0.1 eV were 0.4 eV from measured ones on average, and anion vacancies' 0.2 eV. Those checks against measurement, and any on this hybrid's levels in the notes, took its energies from VASP, and weren't repeated with our DFT code's, which are used here."}, "notes": ["Those differ slightly, which adds to the error of any difference between the runs, and can by itself fail a check.", "Charges from +3 to +1 were calculated, in a supercell of 48 atoms whose images lie 11.8 Å apart. There, at one mean-value k-point, away from Γ, VASP relaxed seven defect structures with PBEsol, and then, with r²SCAN+rVV10, the best at each charge that the defect held. A relaxation stops, often at its first step in the second functional, once it is predicted to gain under 4 meV more in the first or 8 meV in the second, and that gain is counted. One that runs out of steps may have up to 50 meV left. The size correction (after Kumagai and Oba) uses a static permittivity of 15.2 to 15.4 by axis, from our DFT code's perturbation theory with r²SCAN. That functional gives this crystal a direct gap of only 0.26 eV, so the permittivity is a rough one, from a coarse k-mesh that avoids the points of high symmetry.", "A shallow level's depth isn't the hybrid's own, since the model takes its mass and permittivity from the study in r²SCAN.", "The remaining notes are on the crystal's structure and ground state.", "With spin–orbit coupling a gap in r²SCAN+rVV10 is usually too narrow, so it needn't be nearer the real one than the gap without."], "caution": "Some of these results are doubtful; see the notes after them.", "structure": {"cell": {"a": 6.277, "c": 12.607}, "sites": [["Zn", "4a", 0, 0, 0], ["Sn", "4b", 0, 0, 0.5], ["Sb", "8d", 0.2234, 0.25, 0.125]], "relaxed_in": "r²SCAN+rVV10", "starting_structure": "a calculated one from the Materials Project"}, "values": {"host_band_gap_eV": 0.65, "stable_charges": [2, 1, 0], "further_charges_may_be_stable": true, "transition_levels": [{"charges": "+2/+1", "above_valence_band_eV": 0.09, "below_conduction_band_eV": 0.56}, {"charges": "+1/0", "above_valence_band_eV": 0.65, "below_conduction_band_eV": 0.0, "kind": "shallow donor"}]}, "ground_state": {"method": "r²SCAN+rVV10", "program": "our DFT code", "energy_above_hull_meV_per_atom": 0, "magnetic_order": "none"}, "notes_on_the_results": {"notes": ["VASP then ran DD-RSH-CAM on three of the defect's structures and on the perfect cell, with the atoms held. Those are the states that were stable in r²SCAN or might become so, and the hybrid hasn't tested any other charge. The valence-band top is the perfect cell's highest level, moved by r²SCAN's step from its k-point to the true top, and the gap of 0.6 eV is DD-RSH-CAM's by our DFT code. Spin–orbit coupling is left out, and may narrow that gap by up to a few tenths of an eV. DD-RSH-CAM's share of exact exchange falls from 100% at short range to 6% at long range, which is the inverse of the crystal's electronic permittivity, and is half way between at 0.4 Å. Our DFT code then ran each of VASP's DD-RSH-CAM supercells again, with its own PAW files, starting from VASP's spins, and sought no other spin. The hybrid's energies and forces, the potentials for its size corrections and the perfect cell's levels are all our DFT code's. VASP's runs give only the shapes and heights of the defect's orbitals, which decide whether a state counts, and the atoms' shares of the spin.", "As the Fermi level rises through the gap, the defect's charge goes from +2 to +1, then 0. (+2/+1) lies 0.09 eV above the valence-band top and 0.56 eV below the conduction-band bottom. (+1/0) is shallow: no supercell had that charge, and a hydrogen-like model with a calculated band mass of 0.053 free-electron masses binds it by under 0.01 eV. No negative state was found to be stable in the gap.", "Counting from the valence-band top, the study from r²SCAN+rVV10's energies, in HSE06's gap of 0.6 eV, has (+2/+1) at 0.42 eV; (+1/0) shallow, under 0.01 eV from the conduction-band bottom by a hydrogen-like model. That puts (+2/+1) 0.16 eV below HSE06's conduction-band bottom. Not all of that study's levels are settled.", "At a charge of +2, with one unpaired electron and 71% of the atoms' spin on five Sb, it has 4 Sb at 2.90 Å, where Zn had 4 Sb at 2.63 Å. At a charge of +1, it has 4 Sb at 2.93 Å, where Zn had 4 Sb at 2.63 Å.", "No run was made at a charge of 0, so a deeper state there isn't ruled out. No run was made at a negative charge, since the search stops where PBEsol shows no level of the defect's own for more electrons, so such a state isn't ruled out. That near the valence-band top, and at so high a charge, (+2/+1) may not lie in the gap at all, given the error of the correction for the cell's size.", "With so narrow a gap in r²SCAN the bands are far from parabolic, so the band mass is rough, and so is a shallow level's depth. Only the nearest neighbours are listed, so longer bonds may be left out.", "The remaining notes are on the crystal's structure and ground state.", "In r²SCAN+rVV10, a gap as narrow as this crystal's is often half the real one, or less."]}, "run_times": {"this_property": ["Our DFT code, r²SCAN DFPT permittivity and Born charges with their ground state (8 atoms, 147 k-points, 10×10×10 k-mesh for the density and further k-points of its own for the field's response): 1.7 min on 16 vCPUs (AMD EPYC).", "Our DFT code, RPA@r²SCAN dielectric matrix at one q-point with its ground state (8 atoms, 4 k-points, 1,036 empty bands, 150 eV screening cutoff): 26 s on 16 vCPUs (AMD EPYC).", "Our DFT code, DD-RSH-CAM single point (8 atoms, 75 k-points): 55 s on 16 vCPUs (AMD EPYC).", "Our DFT code, DD-RSH-CAM's screened stand-in single point with band energies, 2 runs (8 atoms, 75 k-points, bands at 3 k-points): 88 to 90 s each on 16 vCPUs (AMD EPYC).", "Our DFT code, r²SCAN single point, 2 runs (8 atoms): 7 s (36 k-points) and 10 s (147 k-points) on 4 vCPUs (AMD EPYC).", "Our DFT code, r²SCAN single point with band energies, 5 runs (8 atoms): from 10 s (75 k-points, bands at 4 k-points) to 23 s (5×5×5 k-mesh, bands at 61 k-points) on 4 vCPUs (AMD EPYC), summing to 68 s.", "Our DFT code, HSE06 single point with band energies, 2 runs (8 atoms, 75 k-points, bands at 3 k-points): 73 s to 1.9 min each on 16 vCPUs (AMD EPYC).", "Our DFT code, r²SCAN DFPT permittivity and Born charges with their ground state (8 atoms, 32 k-points): 4.1 min on 4 vCPUs (AMD EPYC).", "Our DFT code, r²SCAN DFPT Γ-point phonons with their ground state (8 atoms, 32 k-points): 21 min on 4 vCPUs (AMD EPYC).", "pydefect, finite-size charge corrections, 16 runs: 1 to 4 s each on 4 vCPUs, summing to 33 s.", "Our DFT code, DD-RSH-CAM single point of a supercell, 4 runs (48 atoms, 1 k-point): from 79 s to 4.2 min on 4 vCPUs (Intel Xeon), summing to 10 min.", "Its runs, timed or not, include those on the perfect crystal, and the semilocal search for the defect's structures."]}}